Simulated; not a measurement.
{"formula": "La2SiO4(CN2)", "space_group": "P2_1/c", "property": "elastic stiffness", "method": {"name": "r²SCAN, from the stresses under strains of about 1% with the atoms relaxed, at 0 K", "program": "dft", "known_error": "In our tests of r²SCAN on semiconductors and insulators without moments, the bulk modulus was typically 6% from the measured one (167 crystals), and the shear modulus 4%, mostly too high (57)."}, "notes": ["The constants are the independent ones, in Voigt's notation, with x along a and y in the plane of a and b.", "The first three moduli are a polycrystal's, as Hill's means of Reuss's and Voigt's bounds, and they give the sound speeds and the Debye temperature. The hydrostatic bulk modulus is a single crystal's, in the limit of zero pressure. The minimum conductivity is Cahill's estimate of what vibrations alone would carry in the same solid fully disordered, at high temperature, and isn't the crystal's.", "An elastically stable crystal can still have unstable vibrations.", "The remaining notes are on the crystal's structure and ground state.", "The gap in r²SCAN is typically 20 to 30% too narrow, by our tests."], "values": {"bulk_modulus_GPa": 94.9, "shear_modulus_GPa": 43.7, "young_modulus_GPa": 114, "poisson_ratio": 0.3, "elastically_stable": true, "elastic_constants_GPa": {"C11": 183, "C12": 49.7, "C13": 67.9, "C22": 186, "C23": 49.1, "C33": 161, "C44": 31.9, "C55": 37.3, "C66": 40.5, "C15": 1.1, "C25": -4.3, "C35": -18.5, "C46": 5.4}, "density_g_per_cm3": 5.06, "hydrostatic_bulk_modulus_GPa": 93.8, "bulk_modulus_bounds_GPa": [93.8, 96.0], "shear_modulus_bounds_GPa": [41.2, 46.2], "universal_anisotropy_index": 0.63, "bulk_over_shear_modulus": 2.17, "young_moduli_along_x_y_z_GPa": [148, 166, 121], "linear_compressibilities_along_x_y_z_per_TPa": [2.93, 3.54, 4.19], "longitudinal_sound_speed_km_per_s": 5.5, "transverse_sound_speed_km_per_s": 2.94, "mean_sound_speed_km_per_s": 3.28, "debye_temperature_K": 411, "minimum_lattice_thermal_conductivity_W_per_m_K": 1.1}, "structure": {"cell": {"a": 6.521, "b": 12.83, "c": 6.663, "beta": 105.29}, "sites": [["La", "4e", 0.0296, 0.1455, 0.3288], ["La", "4e", 0.4128, 0.5987, 0.7188], ["Si", "4e", 0.0919, 0.0994, 0.811], ["C", "4e", 0.4736, 0.6524, 0.2337], ["O", "4e", 0.0246, 0.6656, 0.5425], ["O", "4e", 0.1062, 0.5517, 0.8704], ["O", "4e", 0.222, 0.18, 0.7022], ["O", "4e", 0.2536, 0.007, 0.9122], ["N", "4e", 0.3708, 0.7048, 0.3266], ["N", "4e", 0.4261, 0.0982, 0.3593]], "relaxed_in": "r²SCAN", "starting_structure": "a calculated one from the Materials Project"}, "ground_state": {"method": "r²SCAN", "program": "dft", "energy_above_hull_meV_per_atom": 0, "magnetic_order": "none"}, "run_times": {"this_property": ["r²SCAN relaxation in a fixed cell for the elastic constants, 9 runs (40 atoms, 40 k-points): from 33 s (4 steps) to 67 s (6 steps) on 16 vCPUs (AMD EPYC), summing to 7.6 min."]}}